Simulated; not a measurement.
{"formula": "ZnGa2TeS3", "space_group": "P1", "property": "infrared spectrum", "method": {"name": "r²SCAN, from the harmonic vibrations at Γ and the Born charges", "program": "dft", "known_error": "In our tests of r²SCAN on 200 measured infrared and Raman lines of 41 crystals, half of the frequencies were within 1.6% and nine in ten within 7%, soft ones worst, but no intensity was compared with a measurement."}, "notes": ["By symmetry, the optical modes are 18A, seen in both Raman and infrared spectra.", "Only a few kinds of bond are examined in naming a mode's motion, so it may also stretch others.", "The lines are at their harmonic, transverse frequencies. Stability away from Γ wasn't calculated. Intensities are areas, averaged over directions and for a mole of the formula as it's written. A relative one has the largest as 100. Only the main shares of the kinetic energy are given.", "The values leave out spin–orbit coupling.", "The remaining notes are on the crystal's structure and ground state.", "The gap in r²SCAN is typically 20 to 30% too narrow, by our tests."], "values": {"infrared_active_lines": 18, "strongest_line_cm-1": 309, "its_intensity_km_per_mol": 447, "total_intensity_km_per_mol": 2139, "highest_polar_longitudinal_frequency_cm-1": 376, "lines": [{"frequency_cm-1": 84, "symmetry": "A", "relative_intensity": 1, "raman_active": true, "kinetic_energy": "Te 35%, Zn 31%, Ga 20%"}, {"frequency_cm-1": 99, "symmetry": "A", "relative_intensity": 0, "raman_active": true, "kinetic_energy": "Zn 49%, Ga 28%"}, {"frequency_cm-1": 101, "symmetry": "A", "relative_intensity": 3, "raman_active": true, "kinetic_energy": "Ga 31%, Zn 27%, S 23%"}, {"frequency_cm-1": 112, "symmetry": "A", "relative_intensity": 2, "raman_active": true, "kinetic_energy": "Ga 57%, Te 22%, S 16%"}, {"frequency_cm-1": 131, "symmetry": "A", "relative_intensity": 2, "raman_active": true, "kinetic_energy": "Ga 44%, S 28%, Zn 23%"}, {"frequency_cm-1": 152, "symmetry": "A", "relative_intensity": 18, "raman_active": true, "kinetic_energy": "Ga 42%, S 40%"}, {"frequency_cm-1": 179, "symmetry": "A", "relative_intensity": 16, "raman_active": true, "kinetic_energy": "Zn 45%, Te 38%"}, {"frequency_cm-1": 194, "symmetry": "A", "relative_intensity": 13, "raman_active": true, "kinetic_energy": "S 50%, Ga 30%, Te 19%"}, {"frequency_cm-1": 210, "symmetry": "A", "relative_intensity": 11, "raman_active": true, "kinetic_energy": "Ga 51%, Te 39%"}, {"frequency_cm-1": 231, "symmetry": "A", "relative_intensity": 4, "raman_active": true, "kinetic_energy": "S 46%, Ga 34%"}, {"frequency_cm-1": 245, "symmetry": "A", "relative_intensity": 28, "raman_active": true, "kinetic_energy": "S 55%, Zn 24%, Ga 21%", "motion": "stretches Zn–S"}, {"frequency_cm-1": 258, "symmetry": "A", "relative_intensity": 34, "raman_active": true, "kinetic_energy": "S 46%, Ga 32%, Zn 22%"}, {"frequency_cm-1": 304, "symmetry": "A", "relative_intensity": 77, "raman_active": true, "kinetic_energy": "S 81%, Ga 17%", "motion": "stretches Ga–S and Zn–S"}, {"frequency_cm-1": 309, "symmetry": "A", "relative_intensity": 100, "raman_active": true, "kinetic_energy": "S 73%, Ga 26%", "motion": "stretches Ga–S"}, {"frequency_cm-1": 323, "symmetry": "A", "relative_intensity": 74, "raman_active": true, "kinetic_energy": "S 83%, Ga 16%", "motion": "stretches Ga–S"}, {"frequency_cm-1": 335, "symmetry": "A", "relative_intensity": 34, "raman_active": true, "kinetic_energy": "S 82%, Ga 18%", "motion": "stretches Ga–S"}, {"frequency_cm-1": 341, "symmetry": "A", "relative_intensity": 31, "raman_active": true, "kinetic_energy": "S 84%, Ga 16%", "motion": "stretches Ga–S"}, {"frequency_cm-1": 344, "symmetry": "A", "relative_intensity": 31, "raman_active": true, "kinetic_energy": "S 86%", "motion": "stretches Ga–S"}]}, "structure": {"cell": {"a": 5.481, "b": 5.557, "c": 6.489, "alpha": 112.6, "beta": 112.85, "gamma": 92.03}, "sites": [["Zn", "1a", 0, 0, 0], ["Ga", "1a", 0.5234, 0.4839, 0.0059], ["Ga", "1a", 0.7853, 0.2654, 0.5238], ["Te", "1a", 0.3832, 0.8587, 0.2974], ["S", "1a", 0.1449, 0.1357, 0.7565], ["S", "1a", 0.6459, 0.6112, 0.7554], ["S", "1a", 0.8855, 0.3678, 0.2513]], "relaxed_in": "r²SCAN", "starting_structure": "a calculated one from the Open Quantum Materials Database"}, "ground_state": {"method": "r²SCAN", "program": "dft", "energy_above_hull_meV_per_atom": 31, "magnetic_order": "none"}, "notes_on_the_results": {"notes": ["The Born charges, as means over directions and each element's atoms, are 2.06 for Zn, 2.66 for Ga, −1.09 for Te and −2.09 for S. A line's dipole needn't follow from the mean Born charges, since their principal values run from −1.56 to −0.28 for Te and from −2.77 to −1.17 for S."]}, "run_times": {"this_property": ["r²SCAN DFPT Γ-point phonons, permittivity and Born charges with their ground state (7 atoms, 100 k-points, further k-points of its own for the field's response): 55 s on 16 vCPUs (AMD EPYC)."]}}